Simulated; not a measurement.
{"formula": "Ni2AuSn4", "space_group": "R-3m", "property": "orbital make-up of the electronic states", "method": {"name": "r²SCAN, with Löwdin's projections of the states", "program": "our DFT code", "known_error": "In our tests on 61 crystals, our DFT code and VASP agreed within 0.05 eV on a centre and 1 point on a share nine times in ten, but another choice of orbitals often changes a share by 10 to 60% of itself, and typically moves a centre by 0.1 eV, or by 0.3 for an early metal's d and 0.7 for a metal's p."}, "notes": ["Our DFT code projects the states on free atoms' orbitals, made orthogonal by Löwdin's method, and our own script averages over energy, so counts and shares are approximate.", "A shell's centre is the mean energy of the middle 80% of its filled states, over all its element's atoms, and its marks are the means around their 10% and 90% points. Its count includes its share of the bonds, so a formally empty shell has one too.", "Energies are from the Fermi level, and states are counted down to −12 eV, or −17 for Sn 5s and Sn 5p. A shell may have gaps between its marks, so its centre is a mean and needn't be a level. Weight in a distant band can pull a mark far out, and the centre too.", "Densities of states are of both spins, and are converged to about 5%, except beside narrow peaks and in dips. Those at the Fermi level are averaged over about 0.1 eV, so beside a steep edge they take in its tail.", "The rest of the states lies in shells that aren't named, such as most elements' outer s, or in no orbital, as between the atoms. Most metals' empty p shells aren't projected on, so their neighbours' counts and shares take in part of that weight.", "These states are calculated without spin–orbit coupling, which would split Au 5d and Sn 5p."], "values": {"filled_shells": {"Ni 3d": {"electrons_per_atom": 8.9, "centre_eV": -2.16, "lower_mark_eV": -3.5, "upper_mark_eV": -1.3}, "Au 5d": {"electrons_per_atom": 9.6, "centre_eV": -5.21, "lower_mark_eV": -6.3, "upper_mark_eV": -3.6}, "Sn 5s": {"electrons_per_atom": 1.5, "centre_eV": -7.62, "lower_mark_eV": -10.5, "upper_mark_eV": -2.6}, "Sn 5p": {"electrons_per_atom": 2.7, "centre_eV": -3.75, "lower_mark_eV": -8.2, "upper_mark_eV": -0.8}}, "states_at_the_fermi_level_per_eV_per_atom": 0.36, "mean_states_per_eV_per_atom_in_ranges_from_the_fermi_level": {"−1.5 to 0 eV": 0.53, "−0.3 to 0 eV": 0.33, "0 to 0.3 eV": 0.38, "0 to 1.5 eV": 0.36}, "shares_at_the_fermi_level_percent": {"Sn 5p": 43, "Ni 3d": 32, "Sn 5s": 13, "Au 5d": 4, "the rest": 8}, "states_at_the_fermi_level_per_eV_per_atom_of_its_element": {"Ni 3d": 0.4, "Au 5d": 0.1, "Sn 5s": 0.085, "Sn 5p": 0.27}}, "structure": {"cell": {"a": 4.236, "c": 26.614}, "sites": [["Ni", "6c", 0, 0, 0.0996], ["Au", "3a", 0, 0, 0], ["Sn", "6c", 0, 0, 0.2004], ["Sn", "6c", 0, 0, 0.3894]], "relaxed_in": "r²SCAN", "starting_structure": "a calculated one from the Materials Project"}, "ground_state": {"method": "r²SCAN", "program": "our DFT code", "energy_above_hull_meV_per_atom": 0, "magnetic_order": "none"}, "notes_on_the_results": {"notes": ["Within 1.5 eV of the Fermi level the density of states, per eV and atom and averaged over about 0.1 eV, is highest (1.05) at the lower end of that range. Within 1.5 eV of the Fermi level it is lowest (0.32) at +0.50 eV."]}, "run_times": {"this_property": ["Our DFT code, r²SCAN single point with density of states (7 atoms, 10×10×10 k-mesh, 18×18×18 k-mesh for the density of states): 24 s on 16 vCPUs (AMD EPYC)."]}}